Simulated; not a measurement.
{"formula": "Sr2GeS4", "space_group": "Ama2", "property": "band gap", "method": {"name": "HSE06, without phonons or spin–orbit coupling, but for the values that name the coupling", "program": "dft", "known_error": "In our tests on 150 semiconductors to which it gave 1 to 4 eV, HSE06 missed the measured gap by 0.3 eV on average, and was up to about 1 eV too narrow in ionic ones."}, "notes": ["Coordinates of k are in the reciprocal axes of the conventional cell."], "structure": {"cell": {"a": 9.811, "b": 10.161, "c": 7.133}, "sites": [["Sr", "4a", 0, 0, 0], ["Sr", "4b", 0.25, 0.188, 0.4507], ["Ge", "4b", 0.25, 0.2759, 0.9655], ["S", "4b", 0.25, 0.0816, 0.8195], ["S", "4b", 0.25, 0.4284, 0.7412], ["S", "8c", 0.0642, 0.2823, 0.1432]], "relaxed_in": "r²SCAN+rVV10", "starting_structure": "a calculated one from the Open Quantum Materials Database"}, "values": {"band_gap_eV": 3.75, "gap_type": "direct", "valence_top_at": "zone-boundary point k = (0, 1, 0)", "conduction_bottom_at": "zone-boundary point k = (0, 1, 0)", "least_direct_gap_eV": 3.75, "band_gap_with_spin_orbit_eV": 3.75}, "ground_state": {"method": "r²SCAN+rVV10", "program": "dft", "energy_above_hull_meV_per_atom": 0, "band_gap_eV": 3.02, "magnetic_order": "none"}, "notes_on_the_results": {"notes": ["Spin–orbit coupling doesn't change the gap in r²SCAN on this structure, and so is taken not to change HSE06's."]}, "run_times": {"this_property": ["HSE06 single point with band energies (14 atoms, 18 k-points, bands at 6 k-points): 17 s on 16 vCPUs (AMD EPYC).", "r²SCAN single point, 2 runs (14 atoms): 12 s (32 k-points) and 18 s (108 k-points) on 4 vCPUs (AMD EPYC).", "r²SCAN single point with band energies (14 atoms, 32 k-points, bands at 54 k-points): 14 s on 16 vCPUs (AMD EPYC).", "r²SCAN single point with band energies (14 atoms, 32 k-points, bands at 4 k-points): 14 s on 4 vCPUs (AMD EPYC).", "r²SCAN+SOC single point with band energies (14 atoms, 32 k-points, with a search for the band edges over many further k-points): 49 s on 16 vCPUs (AMD EPYC).", "Together these used 24 vCPU-minutes.", "Of these, the runs added for a study of the band edges with spin–orbit coupling (methods run: r²SCAN, r²SCAN+SOC) used 20 vCPU-minutes.", "A calculation may also rest on runs that weren't added for it."]}}